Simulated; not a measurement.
{"material": "amorphous Si₂₄Se₇₆", "nominal_atomic_percent": {"Se": 76.0, "Si": 24.0}, "how_its_cells_were_made": "A learned potential (a NEP) cooled 6 melts of about 100 atoms (starting temperature 1200 K) at 0.7 K/ps, under 0.3 GPa, and another, PET-MAD, annealed them. VASP, in r²SCAN+rVV10 without spin, then relaxed each glass's atoms and volume at 0 K. The melts were cooled under a load, which was chosen to bring six trial glasses near their measured densities. So fast a quench leaves more disorder than a real glass has, and the composition may really crystallise or unmix.", "cell": "Number 3 of 6. One cell's values scatter about the glass's.", "atoms_in_the_cell": {"Se": 76, "Si": 24}, "structure": {"method": "A learned potential's quench, last relaxed in r²SCAN+rVV10 by our DFT code.", "cubic_cell_side_angstrom": 14.613, "positions_angstrom": {"Se": [[3.92, 4.04, 13.09], [3.92, 3.51, 8.22], [1.43, 0.6, 7.68], [7.22, 1.62, 7.63], [11.91, 6.96, 11.49], [13.08, 6.38, 9.53], [4.88, 13.18, 1.58], [10.92, 7.9, 6.96], [3.12, 10.28, 8.58], [13.45, 4.34, 3.53], [0.87, 10.79, 14.23], [2.91, 13.76, 6.6], [6.08, 4.45, 1.25], [9.89, 0.32, 11.84], [0.27, 12.67, 10.85], [1.64, 6.68, 2.42], [12.21, 1.99, 6.23], [6.15, 3.68, 4.66], [13.97, 13.66, 4.73], [10.25, 9.2, 0.23], [4.61, 0.55, 10.0], [9.86, 12.18, 7.64], [2.91, 8.45, 5.11], [8.48, 10.41, 13.91], [8.95, 7.93, 1.75], [6.57, 11.44, 7.66], [7.65, 3.65, 6.51], [1.54, 2.1, 11.01], [4.74, 10.19, 0.01], [8.24, 13.9, 10.57], [11.79, 10.43, 4.61], [0.55, 3.69, 0.5], [2.96, 13.78, 13.25], [5.27, 8.99, 1.97], [9.47, 14.22, 14.07], [13.82, 13.7, 12.71], [7.57, 9.58, 4.65], [8.61, 6.98, 9.44], [11.24, 2.05, 8.39], [9.86, 5.0, 8.73], [6.94, 3.64, 10.61], [10.77, 8.91, 10.94], [0.66, 8.79, 11.5], [6.93, 6.55, 12.8], [13.16, 8.62, 1.6], [4.06, 11.4, 4.76], [3.51, 1.98, 1.44], [10.52, 5.63, 6.57], [3.44, 0.38, 4.57], [9.38, 4.47, 2.93], [12.83, 1.2, 9.82], [0.71, 10.67, 3.36], [6.38, 9.67, 10.69], [11.74, 5.38, 0.32], [4.2, 6.38, 10.56], [2.42, 3.53, 3.98], [1.0, 14.05, 1.55], [9.3, 11.92, 9.87], [1.56, 4.86, 5.75], [1.58, 6.84, 8.26], [13.82, 10.02, 8.59], [6.15, 1.15, 13.49], [12.03, 10.65, 12.05], [6.99, 13.29, 4.56], [7.83, 1.16, 2.26], [11.76, 1.96, 1.24], [13.87, 7.61, 5.29], [5.32, 7.77, 7.51], [8.02, 11.56, 1.33], [14.24, 3.13, 10.14], [8.67, 8.23, 7.5], [8.93, 3.34, 13.83], [10.5, 13.7, 4.34], [12.06, 13.09, 7.79], [12.52, 12.38, 1.4], [3.74, 8.59, 13.25]], "Si": [[0.94, 13.09, 14.08], [5.08, 2.82, 0.01], [13.95, 10.55, 10.83], [5.36, 7.9, 11.8], [12.1, 14.34, 5.86], [10.32, 3.73, 0.96], [8.12, 1.35, 14.61], [4.81, 13.35, 3.84], [12.31, 12.46, 3.69], [5.54, 5.01, 11.8], [13.06, 3.82, 1.35], [5.35, 9.74, 8.63], [5.68, 2.4, 9.15], [3.1, 8.34, 7.38], [0.02, 8.06, 9.46], [0.9, 4.52, 2.6], [13.56, 9.26, 3.78], [7.4, 3.35, 2.78], [6.25, 11.29, 5.39], [7.45, 9.59, 2.35], [1.35, 6.89, 4.65], [14.1, 10.69, 1.41], [3.14, 14.42, 0.83], [2.82, 1.7, 9.14]]}}, "density": {"method": "The volume that VASP's r²SCAN+rVV10 gave after the learned potential's quench.", "known_error": "It was about 4% under the measured density in 32 chalcogenide glasses and films.", "g_per_cm3": 3.55}, "thermal_conductivity": {"method": "Calculated by the harmonic theory of Allen and Feldman, in r²SCAN+rVV10 without spin, by our plane-wave PAW DFT code. That relaxed the cell's atoms again at its volume, to 0.003 eV/Å, and found its force constants by perturbation theory, at 300 eV and Γ. They were interpolated to 4×4×4 wavevectors, with the long-ranged forces of the Born charges. A mode's diffusivity sums its couplings to the others by the heat flux, and we gave that sum's delta function a Gaussian's standard deviation of 0.45 meV, which is four spacings of the lower half of the modes. The modes have Bose–Einstein statistics, and the structure is frozen at every temperature. Anharmonicity, the long free paths of sound waves, any electrons' heat and a film's interfaces are left out.", "known_error": "It usually reads low, and it failed its check on changes. For about 35 chalcogenide glasses and films at room temperature, it gave a median of about 0.75 of the measured value, and 0.6 to 1.15 for eight in ten. Most bulk selenides read about 0.7, as did Ge₂Sb₂Te₅, the best-measured film, while one laboratory's films and two Te-rich glasses mostly read high. It followed the changes among bulk Ge–Ga–Se glasses, but among like tellurides it did worse than assuming none. Other temperatures are unchecked, and many such glasses soften or crystallise below 600 K.", "at_300_k_w_per_m_k": 0.137, "along_x_y_and_z_at_300_k_w_per_m_k": [0.132, 0.121, 0.157], "by_temperature_w_per_m_k": {"100 K": 0.115, "150 K": 0.125, "200 K": 0.131, "250 K": 0.134, "300 K": 0.137, "400 K": 0.14, "500 K": 0.141, "600 K": 0.142}}, "dielectric_response": {"method": "Perturbation theory in r²SCAN+rVV10 by our DFT code, on one shifted k-point, with the ions' part from the harmonic modes at Γ. One soft mode can dominate that part in a cell.", "known_error": "These weren't checked against measurements, and defect levels in a quenched cell's gap can inflate them. In 99 chalcogenide cells the electronic constant was a median 6% above that of a method in VASP, and the static one 9%.", "electronic_dielectric_constant": 5.08, "static_dielectric_constant": 6.35, "mean_born_charges_e": {"Se": -0.71, "Si": 2.24}}, "run_times": ["r²SCAN+rVV10 relaxation, perturbation theory with a field and Allen–Feldman sums in our DFT code (100 atoms): 836 s on 16 vCPUs (AMD EPYC)."]}